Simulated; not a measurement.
{"material": "amorphous La₀.₈Hf₀.₂O₀.₉₇N₀.₄₂ on 4H-SiC", "family": "amorphous insulators on GaN and silicon carbide", "design": {"channel": "4H-SiC", "host": "La", "guest": "Hf", "share": 0.2, "nitrogen": 0.3}, "what": "one periodic stack of amorphous La₀.₈Hf₀.₂O₀.₉₇N₀.₄₂ and 4H-SiC(0001), with two interfaces", "formula": "Hf7La28C120H24N18O41Si120", "method": "Quenched from the melt with the learned potential PET-MAD, and partly relaxed in r²SCAN with the channel's inner planes held. The barriers use this stack's line-up, HSE06 edges for the channel, and dielectric-dependent PBE0 edges for the vibrating glass. The channel is two mirrored halves, whose backs are capped with hydrogen and face each other across a gap.", "check_against_measurements": {"summary": "Barriers for holes were compared with 18 photoemission values from three groups, mostly of simple oxides on GaN. A change of insulator within one group's values was 0.63 eV off, against 1.03 eV for predicting no change, but among the metal oxides alone it was hardly better than predicting no change. Barriers for electrons failed the same check (1.6 eV off, no better than no change), and oxynitrides, the interface's own dipole and the other properties are unchecked.", "properties": {"barrier for holes": {"bar": "missed, with an error in a change of 0.63 eV, where 0.5 was allowed and predicting no change gives 1.03", "least_change_taken_as_resolved": "0.65 eV"}}, "failed": {"barrier for electrons": "an error in a change of 1.63 eV, against a bar of 0.50 and 1.60 for predicting no change"}}, "known_limit": "Against 12 measured cases on GaN and SiC, ten of this method's conduction edges were within about 0.8 eV, as often high as low. MgO's was about 3 eV too low, and that of an oxide of Al and Ti 1.5 eV too high. So a change in the barrier for electrons between insulators was no better than predicting none.", "caveats": ["By our own rule, a cell is partly crystallised if its cations' strongest Bragg peak is over half a perfect crystal's. Glassy ones have 0.15 to 0.4 of it, and some lie between.", "The hybrid's gaps of these glasses can miss those of real films by about 2 eV either way. Silica's is 9.9 eV against a measured 8.9 (Afanas'ev and Stesmans, 2000), and MgO's barriers on GaN are 2.3 eV for holes and 0.1 for electrons, against a measured 1.2 and 2.8 (Supardan and colleagues, 2019)."], "quench_ps": 13.8, "partly_crystallised": false, "strongest_bragg_peak_of_the_cations": 0.495, "barriers_ev": {"electrons": 0.529, "holes": -0.296}, "r2scan_gap_at_one_k_point_ev": 0.62, "largest_force_left_ev_angstrom": 0.407, "structure_from_learned_potential": {"lattice_angstrom": [[9.228, 5.328, 0.0], [-9.228, 5.328, 0.0], [0.0, 0.0, 46.225]], "sites_fractional": [["Si", 0.0035, 0.5008, 0.5939], ["Si", 0.1747, 0.8385, 0.5952], ["Si", 0.9989, 0.9941, 0.594], ["Si", 0.1664, 0.3342, 0.5874], ["Si", 0.3317, 0.6674, 0.5858], ["Si", 0.3378, 0.1737, 0.5973], ["Si", 0.5001, 0.5086, 0.595], ["Si", 0.6708, 0.8368, 0.5939], ["Si", 0.5019, 0.0031, 0.5943], ["Si", 0.6747, 0.3311, 0.5938], ["Si", 0.8355, 0.6631, 0.597], ["Si", 0.843, 0.1687, 0.5924], ["C", 0.1662, 0.6688, 0.5784], ["C", 0.3377, 0.0062, 0.5805], ["C", 0.1672, 0.1654, 0.5801], ["C", 0.3346, 0.5007, 0.5779], ["C", 0.5019, 0.8353, 0.5794], ["C", 0.505, 0.3394, 0.5817], ["C", 0.6699, 0.6692, 0.5808], ["C", 0.8361, 0.9993, 0.5789], ["C", 0.6706, 0.1637, 0.5793], ["C", 0.8368, 0.4999, 0.5798], ["C", 0.0026, 0.8307, 0.5805], ["C", 0.0023, 0.3373, 0.5777], ["Si", 0.1657, 0.6673, 0.5378], ["Si", 0.334, 0.0019, 0.5394], ["Si", 0.1668, 0.1657, 0.5387], ["Si", 0.3338, 0.4998, 0.537], ["Si", 0.5007, 0.8344, 0.5381], ["Si", 0.5012, 0.3345, 0.5399], ["Si", 0.6681, 0.6669, 0.5395], ["Si", 0.8337, 0.9992, 0.5385], ["Si", 0.6668, 0.166, 0.5387], ["Si", 0.8337, 0.5004, 0.5391], ["Si", 0.0001, 0.8324, 0.5395], ["Si", 0.9997, 0.334, 0.5374], ["C", 0.1667, 0.5, 0.5249], ["C", 0.3333, 0.8333, 0.5249], ["C", 0.1667, 1.0, 0.5249], ["C", 0.3333, 0.3333, 0.5249], ["C", 0.5, 0.6667, 0.5249], ["C", 0.5, 0.1667, 0.5249], ["C", 0.6667, 0.5, 0.5249], ["C", 0.8333, 0.8333, 0.5249], ["C", 0.6667, 1.0, 0.5249], ["C", 0.8333, 0.3333, 0.5249], ["C", 0.0, 0.6667, 0.5249], ["C", 0.0, 0.1667, 0.5249], ["Si", 0.1667, 0.5, 0.4839], ["Si", 0.3333, 0.8333, 0.4839], ["Si", 0.1667, 1.0, 0.4839], ["Si", 0.3333, 0.3333, 0.4839], ["Si", 0.5, 0.6667, 0.4839], ["Si", 0.5, 0.1667, 0.4839], ["Si", 0.6667, 0.5, 0.4839], ["Si", 0.8333, 0.8333, 0.4839], ["Si", 0.6667, 1.0, 0.4839], ["Si", 0.8333, 0.3333, 0.4839], ["Si", 0.0, 0.6667, 0.4839], ["Si", 0.0, 0.1667, 0.4839], ["C", 0.1667, 0.6667, 0.4703], ["C", 0.3333, 0.0, 0.4703], ["C", 0.1667, 0.1667, 0.4703], ["C", 0.3333, 0.5, 0.4703], ["C", 0.5, 0.8333, 0.4703], ["C", 0.5, 0.3333, 0.4703], ["C", 0.6667, 0.6667, 0.4703], ["C", 0.8333, 0.0, 0.4703], ["C", 0.6667, 0.1667, 0.4703], ["C", 0.8333, 0.5, 0.4703], ["C", 0.0, 0.8333, 0.4703], ["C", 0.0, 0.3333, 0.4703], ["Si", 0.1667, 0.6667, 0.4294], ["Si", 0.3333, 0.0, 0.4294], ["Si", 0.1667, 0.1667, 0.4294], ["Si", 0.3333, 0.5, 0.4294], ["Si", 0.5, 0.8333, 0.4294], ["Si", 0.5, 0.3333, 0.4294], ["Si", 0.6667, 0.6667, 0.4294], ["Si", 0.8333, 0.0, 0.4294], ["Si", 0.6667, 0.1667, 0.4294], ["Si", 0.8333, 0.5, 0.4294], ["Si", 0.0, 0.8333, 0.4294], ["Si", 0.0, 0.3333, 0.4294], ["C", 1.0, 0.5, 0.4159], ["C", 0.1667, 0.8333, 0.4159], ["C", 0.0, 0.0, 0.4159], ["C", 0.1667, 0.3333, 0.4159], ["C", 0.3333, 0.6667, 0.4159], ["C", 0.3333, 0.1667, 0.4159], ["C", 0.5, 0.5, 0.4159], ["C", 0.6667, 0.8333, 0.4159], ["C", 0.5, 1.0, 0.4159], ["C", 0.6667, 0.3333, 0.4159], ["C", 0.8333, 0.6667, 0.4159], ["C", 0.8333, 0.1667, 0.4159], ["Si", 1.0, 0.5, 0.375], ["Si", 0.1667, 0.8333, 0.375], ["Si", 0.0, 0.0, 0.375], ["Si", 0.1667, 0.3333, 0.375], ["Si", 0.3333, 0.6667, 0.375], ["Si", 0.3333, 0.1667, 0.375], ["Si", 0.5, 0.5, 0.375], ["Si", 0.6667, 0.8333, 0.375], ["Si", 0.5, 1.0, 0.375], ["Si", 0.6667, 0.3333, 0.375], ["Si", 0.8333, 0.6667, 0.375], ["Si", 0.8333, 0.1667, 0.375], ["C", 0.1667, 0.6667, 0.3613], ["C", 0.3333, 0.0, 0.3613], ["C", 0.1667, 0.1667, 0.3613], ["C", 0.3333, 0.5, 0.3613], ["C", 0.5, 0.8333, 0.3613], ["C", 0.5, 0.3333, 0.3613], ["C", 0.6667, 0.6667, 0.3613], ["C", 0.8333, 0.0, 0.3613], ["C", 0.6667, 0.1667, 0.3613], ["C", 0.8333, 0.5, 0.3613], ["C", 0.0, 0.8333, 0.3613], ["C", 0.0, 0.3333, 0.3613], ["H", 0.1667, 0.6667, 0.3382], ["H", 0.3333, 0.0, 0.3382], ["H", 0.1667, 0.1667, 0.3382], ["H", 0.3333, 0.5, 0.3382], ["H", 0.5, 0.8333, 0.3382], ["H", 0.5, 0.3333, 0.3382], ["H", 0.6667, 0.6667, 0.3382], ["H", 0.8333, 0.0, 0.3382], ["H", 0.6667, 0.1667, 0.3382], ["H", 0.8333, 0.5, 0.3382], ["H", 0.0, 0.8333, 0.3382], ["H", 0.0, 0.3333, 0.3382], ["Si", 0.9978, 0.4989, 0.0023], ["Si", 0.165, 0.834, 0.9992], ["Si", 0.9906, 0.994, 0.9995], ["Si", 0.1652, 0.3316, 0.998], ["Si", 0.3284, 0.6639, 0.9972], ["Si", 0.3309, 0.1643, 0.9984], ["Si", 0.4969, 0.4995, 0.9957], ["Si", 0.6626, 0.8294, 0.0047], ["Si", 0.5014, 0.9977, 0.9998], ["Si", 0.6657, 0.3335, 0.9997], ["Si", 0.8315, 0.6655, 0.999], ["Si", 0.829, 0.1647, 0.0007], ["C", 0.1657, 0.6674, 0.0135], ["C", 0.3335, 0.9993, 0.0127], ["C", 0.1624, 0.1634, 0.0122], ["C", 0.3316, 0.4988, 0.0118], ["C", 0.4937, 0.8288, 0.0138], ["C", 0.4972, 0.3333, 0.012], ["C", 0.6636, 0.6618, 0.0132], ["C", 0.8298, 0.9995, 0.0149], ["C", 0.6643, 0.1664, 0.0139], ["C", 0.831, 0.4997, 0.014], ["C", 0.9975, 0.8317, 0.0131], ["C", 0.9988, 0.3308, 0.0133], ["Si", 0.1671, 0.6672, 0.0543], ["Si", 0.3335, 0.0001, 0.054], ["Si", 0.1662, 0.1664, 0.0537], ["Si", 0.3333, 0.4997, 0.0533], ["Si", 0.4986, 0.8321, 0.0547], ["Si", 0.4991, 0.3336, 0.0535], ["Si", 0.6657, 0.6652, 0.0544], ["Si", 0.8329, 0.9999, 0.0552], ["Si", 0.666, 0.1668, 0.0545], ["Si", 0.8327, 0.5002, 0.0546], ["Si", 0.9997, 0.833, 0.0541], ["Si", 0.0003, 0.3328, 0.0544], ["C", 0.1667, 0.5, 0.068], ["C", 0.3333, 0.8333, 0.068], ["C", 0.1667, 1.0, 0.068], ["C", 0.3333, 0.3333, 0.068], ["C", 0.5, 0.6667, 0.068], ["C", 0.5, 0.1667, 0.068], ["C", 0.6667, 0.5, 0.068], ["C", 0.8333, 0.8333, 0.068], ["C", 0.6667, 1.0, 0.068], ["C", 0.8333, 0.3333, 0.068], ["C", 0.0, 0.6667, 0.068], ["C", 0.0, 0.1667, 0.068], ["Si", 0.1667, 0.5, 0.1089], ["Si", 0.3333, 0.8333, 0.1089], ["Si", 0.1667, 1.0, 0.1089], ["Si", 0.3333, 0.3333, 0.1089], ["Si", 0.5, 0.6667, 0.1089], ["Si", 0.5, 0.1667, 0.1089], ["Si", 0.6667, 0.5, 0.1089], ["Si", 0.8333, 0.8333, 0.1089], ["Si", 0.6667, 1.0, 0.1089], ["Si", 0.8333, 0.3333, 0.1089], ["Si", 0.0, 0.6667, 0.1089], ["Si", 0.0, 0.1667, 0.1089], ["C", 0.1667, 0.6667, 0.1226], ["C", 0.3333, 0.0, 0.1226], ["C", 0.1667, 0.1667, 0.1226], ["C", 0.3333, 0.5, 0.1226], ["C", 0.5, 0.8333, 0.1226], ["C", 0.5, 0.3333, 0.1226], ["C", 0.6667, 0.6667, 0.1226], ["C", 0.8333, 0.0, 0.1226], ["C", 0.6667, 0.1667, 0.1226], ["C", 0.8333, 0.5, 0.1226], ["C", 0.0, 0.8333, 0.1226], ["C", 0.0, 0.3333, 0.1226], ["Si", 0.1667, 0.6667, 0.1634], ["Si", 0.3333, 0.0, 0.1634], ["Si", 0.1667, 0.1667, 0.1634], ["Si", 0.3333, 0.5, 0.1634], ["Si", 0.5, 0.8333, 0.1634], ["Si", 0.5, 0.3333, 0.1634], ["Si", 0.6667, 0.6667, 0.1634], ["Si", 0.8333, 0.0, 0.1634], ["Si", 0.6667, 0.1667, 0.1634], ["Si", 0.8333, 0.5, 0.1634], ["Si", 0.0, 0.8333, 0.1634], ["Si", 0.0, 0.3333, 0.1634], ["C", 1.0, 0.5, 0.1769], ["C", 0.1667, 0.8333, 0.1769], ["C", 0.0, 0.0, 0.1769], ["C", 0.1667, 0.3333, 0.1769], ["C", 0.3333, 0.6667, 0.1769], ["C", 0.3333, 0.1667, 0.1769], ["C", 0.5, 0.5, 0.1769], ["C", 0.6667, 0.8333, 0.1769], ["C", 0.5, 1.0, 0.1769], ["C", 0.6667, 0.3333, 0.1769], ["C", 0.8333, 0.6667, 0.1769], ["C", 0.8333, 0.1667, 0.1769], ["Si", 1.0, 0.5, 0.2179], ["Si", 0.1667, 0.8333, 0.2179], ["Si", 0.0, 0.0, 0.2179], ["Si", 0.1667, 0.3333, 0.2179], ["Si", 0.3333, 0.6667, 0.2179], ["Si", 0.3333, 0.1667, 0.2179], ["Si", 0.5, 0.5, 0.2179], ["Si", 0.6667, 0.8333, 0.2179], ["Si", 0.5, 1.0, 0.2179], ["Si", 0.6667, 0.3333, 0.2179], ["Si", 0.8333, 0.6667, 0.2179], ["Si", 0.8333, 0.1667, 0.2179], ["C", 0.1667, 0.6667, 0.2315], ["C", 0.3333, 0.0, 0.2315], ["C", 0.1667, 0.1667, 0.2315], ["C", 0.3333, 0.5, 0.2315], ["C", 0.5, 0.8333, 0.2315], ["C", 0.5, 0.3333, 0.2315], ["C", 0.6667, 0.6667, 0.2315], ["C", 0.8333, 0.0, 0.2315], ["C", 0.6667, 0.1667, 0.2315], ["C", 0.8333, 0.5, 0.2315], ["C", 0.0, 0.8333, 0.2315], ["C", 0.0, 0.3333, 0.2315], ["H", 0.1667, 0.6667, 0.2547], ["H", 0.3333, 0.0, 0.2547], ["H", 0.1667, 0.1667, 0.2547], ["H", 0.3333, 0.5, 0.2547], ["H", 0.5, 0.8333, 0.2547], ["H", 0.5, 0.3333, 0.2547], ["H", 0.6667, 0.6667, 0.2547], ["H", 0.8333, 0.0, 0.2547], ["H", 0.6667, 0.1667, 0.2547], ["H", 0.8333, 0.5, 0.2547], ["H", 0.0, 0.8333, 0.2547], ["H", 0.0, 0.3333, 0.2547], ["La", 0.875, 0.3244, 0.9282], ["O", 0.6855, 0.3125, 0.6281], ["Hf", 0.4566, 0.4866, 0.8755], ["O", 0.0302, 0.8103, 0.7661], ["La", 0.9921, 0.7561, 0.8819], ["O", 0.1677, 0.3297, 0.962], ["La", 0.4772, 0.3658, 0.798], ["O", 0.5607, 0.8702, 0.685], ["O", 0.8196, 0.1544, 0.9655], ["N", 0.8643, 0.1579, 0.7658], ["O", 0.9429, 0.8836, 0.839], ["N", 0.3938, 0.9982, 0.8292], ["La", 0.4547, 0.0943, 0.9279], ["O", 0.6099, 0.5023, 0.7057], ["La", 0.9815, 0.6543, 0.8077], ["N", 0.2542, 0.2281, 0.6951], ["O", 0.4771, 0.5281, 0.6294], ["N", 0.8079, 0.2865, 0.8613], ["La", 0.1339, 0.7182, 0.7235], ["N", 0.54, 0.2003, 0.7756], ["La", 0.6354, 0.1383, 0.8164], ["La", 0.1298, 0.1288, 0.9315], ["O", 0.4231, 0.5525, 0.8341], ["Hf", 0.7007, 0.4072, 0.8709], ["O", 0.9022, 0.0912, 0.9142], ["La", 0.1226, 0.2191, 0.6515], ["La", 0.5731, 0.3992, 0.6567], ["Hf", 0.6756, 0.5072, 0.9365], ["O", 0.8875, 0.4815, 0.7437], ["N", 0.0173, 0.7972, 0.6892], ["N", 0.1951, 0.831, 0.6313], ["La", 0.4032, 0.7471, 0.6505], ["O", 0.41, 0.8224, 0.7634], ["N", 0.662, 0.5708, 0.8943], ["O", 0.6753, 0.3407, 0.9643], ["O", 0.8791, 0.1842, 0.6262], ["La", 0.3358, 0.6086, 0.7862], ["N", 0.5025, 0.5069, 0.9581], ["O", 0.0194, 0.1939, 0.8402], ["N", 0.5096, 0.3312, 0.8506], ["O", 0.5894, 0.9885, 0.9042], ["La", 0.3246, 0.0348, 0.6714], ["O", 0.5023, 0.9915, 0.6298], ["La", 0.0651, 0.0198, 0.72], ["La", 0.0677, 0.4278, 0.8526], ["O", 0.9388, 0.5829, 0.9162], ["O", 0.3246, 0.1535, 0.963], ["O", 0.9334, 0.0763, 0.6818], ["O", 0.1943, 0.6553, 0.6799], ["La", 0.3643, 0.4592, 0.7168], ["Hf", 0.0324, 0.6772, 0.6536], ["O", 0.6548, 0.3222, 0.912], ["La", 0.7088, 0.1103, 0.662], ["La", 0.6915, 0.9254, 0.9411], ["La", 0.6954, 0.7261, 0.8267], ["N", 0.3329, 0.1886, 0.6335], ["N", 0.8382, 0.6532, 0.6337], ["O", 0.4283, 0.6393, 0.898], ["N", 0.3165, 0.6608, 0.9601], ["O", 0.6288, 0.9138, 0.8377], ["O", 0.9964, 0.4977, 0.9667], ["Hf", 0.9836, 0.38, 0.7624], ["O", 0.9606, 0.9804, 0.9649], ["O", 0.6632, 0.8464, 0.6287], ["La", 0.2758, 0.1074, 0.8526], ["N", 0.299, 0.3347, 0.901], ["N", 0.0635, 0.4809, 0.8006], ["O", 0.5191, 0.9908, 0.9648], ["O", 0.1352, 0.6791, 0.8535], ["O", 0.9959, 0.9915, 0.6289], ["O", 0.1316, 0.4936, 0.9147], ["La", 0.6645, 0.9402, 0.7448], ["N", 0.5775, 0.201, 0.6866], ["O", 0.7973, 0.857, 0.7222], ["Hf", 0.3249, 0.5027, 0.9323], ["O", 0.2662, 0.9716, 0.7248], ["La", 0.7584, 0.662, 0.7489], ["La", 0.6323, 0.3118, 0.7296], ["La", 0.3145, 0.9848, 0.7766], ["O", 0.0219, 0.5061, 0.6284], ["O", 0.1775, 0.479, 0.7434], ["La", 0.8101, 0.0639, 0.8692], ["O", 0.2333, 0.143, 0.7989], ["O", 0.8423, 0.5842, 0.8489], ["O", 0.1623, 0.83, 0.9636], ["O", 0.7405, 0.8393, 0.7823], ["O", 0.7338, 0.5697, 0.7954], ["N", 0.2526, 0.9474, 0.8933], ["Hf", 0.1355, 0.6546, 0.941], ["La", 0.9839, 0.0605, 0.7994], ["N", 0.47, 0.5194, 0.7614], ["La", 0.8127, 0.8293, 0.6667], ["La", 0.3872, 0.8371, 0.8669], ["O", 0.8196, 0.6584, 0.9638]]}, "structure_after_r2scan": {"lattice_angstrom": [[9.228, 5.328, 0.0], [-9.228, 5.328, 0.0], [0.0, 0.0, 46.225]], "sites_fractional": [["Si", 0.0043, 0.5004, 0.5939], ["Si", 0.1749, 0.8404, 0.5957], ["Si", 0.9997, 0.9955, 0.5944], ["Si", 0.1654, 0.3319, 0.5834], ["Si", 0.3318, 0.6687, 0.583], ["Si", 0.3395, 0.1753, 0.5976], ["Si", 0.5011, 0.5091, 0.5947], ["Si", 0.673, 0.8358, 0.5944], ["Si", 0.502, 0.0041, 0.5944], ["Si", 0.6753, 0.332, 0.594], ["Si", 0.8379, 0.6635, 0.5974], ["Si", 0.8403, 0.1669, 0.5926], ["C", 0.1666, 0.6695, 0.5787], ["C", 0.3382, 0.0072, 0.5807], ["C", 0.1687, 0.1659, 0.5801], ["C", 0.3337, 0.5008, 0.5779], ["C", 0.5025, 0.8349, 0.58], ["C", 0.5058, 0.3401, 0.5817], ["C", 0.6707, 0.6688, 0.5808], ["C", 0.8364, 0.9995, 0.5792], ["C", 0.6704, 0.1644, 0.5794], ["C", 0.8383, 0.5, 0.58], ["C", 0.0036, 0.8324, 0.5808], ["C", 0.0015, 0.3359, 0.5778], ["Si", 0.1653, 0.6677, 0.5376], ["Si", 0.3344, 0.0024, 0.5398], ["Si", 0.1666, 0.165, 0.5382], ["Si", 0.3341, 0.4998, 0.5363], ["Si", 0.5011, 0.8348, 0.5379], ["Si", 0.5022, 0.3348, 0.54], ["Si", 0.6691, 0.6668, 0.5397], ["Si", 0.8336, 0.9986, 0.5389], ["Si", 0.6665, 0.1659, 0.5389], ["Si", 0.8339, 0.5003, 0.5394], ["Si", 0.9999, 0.8327, 0.5399], ["Si", 0.9987, 0.3333, 0.5372], ["C", 0.1667, 0.5, 0.5249], ["C", 0.3333, 0.8333, 0.5249], ["C", 0.1667, 1.0, 0.5249], ["C", 0.3333, 0.3333, 0.5249], ["C", 0.5, 0.6667, 0.5249], ["C", 0.5, 0.1667, 0.5249], ["C", 0.6667, 0.5, 0.5249], ["C", 0.8333, 0.8333, 0.5249], ["C", 0.6667, 1.0, 0.5249], ["C", 0.8333, 0.3333, 0.5249], ["C", 0.0, 0.6667, 0.5249], ["C", 0.0, 0.1667, 0.5249], ["Si", 0.1667, 0.5, 0.4839], ["Si", 0.3333, 0.8333, 0.4839], ["Si", 0.1667, 1.0, 0.4839], ["Si", 0.3333, 0.3333, 0.4839], ["Si", 0.5, 0.6667, 0.4839], ["Si", 0.5, 0.1667, 0.4839], ["Si", 0.6667, 0.5, 0.4839], ["Si", 0.8333, 0.8333, 0.4839], ["Si", 0.6667, 1.0, 0.4839], ["Si", 0.8333, 0.3333, 0.4839], ["Si", 0.0, 0.6667, 0.4839], ["Si", 0.0, 0.1667, 0.4839], ["C", 0.1667, 0.6667, 0.4703], ["C", 0.3333, 0.0, 0.4703], ["C", 0.1667, 0.1667, 0.4703], ["C", 0.3333, 0.5, 0.4703], ["C", 0.5, 0.8333, 0.4703], ["C", 0.5, 0.3333, 0.4703], ["C", 0.6667, 0.6667, 0.4703], ["C", 0.8333, 0.0, 0.4703], ["C", 0.6667, 0.1667, 0.4703], ["C", 0.8333, 0.5, 0.4703], ["C", 0.0, 0.8333, 0.4703], ["C", 0.0, 0.3333, 0.4703], ["Si", 0.1667, 0.6667, 0.4294], ["Si", 0.3333, 0.0, 0.4294], ["Si", 0.1667, 0.1667, 0.4294], ["Si", 0.3333, 0.5, 0.4294], ["Si", 0.5, 0.8333, 0.4294], ["Si", 0.5, 0.3333, 0.4294], ["Si", 0.6667, 0.6667, 0.4294], ["Si", 0.8333, 0.0, 0.4294], ["Si", 0.6667, 0.1667, 0.4294], ["Si", 0.8333, 0.5, 0.4294], ["Si", 0.0, 0.8333, 0.4294], ["Si", 0.0, 0.3333, 0.4294], ["C", 1.0, 0.5, 0.4159], ["C", 0.1667, 0.8333, 0.4159], ["C", 0.0, 0.0, 0.4159], ["C", 0.1667, 0.3333, 0.4159], ["C", 0.3333, 0.6667, 0.4159], ["C", 0.3333, 0.1667, 0.4159], ["C", 0.5, 0.5, 0.4159], ["C", 0.6667, 0.8333, 0.4159], ["C", 0.5, 1.0, 0.4159], ["C", 0.6667, 0.3333, 0.4159], ["C", 0.8333, 0.6667, 0.4159], ["C", 0.8333, 0.1667, 0.4159], ["Si", 1.0, 0.5, 0.375], ["Si", 0.1667, 0.8333, 0.375], ["Si", 0.0, 0.0, 0.375], ["Si", 0.1667, 0.3333, 0.375], ["Si", 0.3333, 0.6667, 0.375], ["Si", 0.3333, 0.1667, 0.375], ["Si", 0.5, 0.5, 0.375], ["Si", 0.6667, 0.8333, 0.375], ["Si", 0.5, 1.0, 0.375], ["Si", 0.6667, 0.3333, 0.375], ["Si", 0.8333, 0.6667, 0.375], ["Si", 0.8333, 0.1667, 0.375], ["C", 0.1667, 0.6667, 0.3613], ["C", 0.3333, 0.0, 0.3613], ["C", 0.1667, 0.1667, 0.3613], ["C", 0.3333, 0.5, 0.3613], ["C", 0.5, 0.8333, 0.3613], ["C", 0.5, 0.3333, 0.3613], ["C", 0.6667, 0.6667, 0.3613], ["C", 0.8333, 0.0, 0.3613], ["C", 0.6667, 0.1667, 0.3613], ["C", 0.8333, 0.5, 0.3613], ["C", 0.0, 0.8333, 0.3613], ["C", 0.0, 0.3333, 0.3613], ["H", 0.1667, 0.6667, 0.3382], ["H", 0.3333, 0.0, 0.3382], ["H", 0.1667, 0.1667, 0.3382], ["H", 0.3333, 0.5, 0.3382], ["H", 0.5, 0.8333, 0.3382], ["H", 0.5, 0.3333, 0.3382], ["H", 0.6667, 0.6667, 0.3382], ["H", 0.8333, 0.0, 0.3382], ["H", 0.6667, 0.1667, 0.3382], ["H", 0.8333, 0.5, 0.3382], ["H", 0.0, 0.8333, 0.3382], ["H", 0.0, 0.3333, 0.3382], ["Si", 0.9971, 0.4983, 0.002], ["Si", 0.1651, 0.8329, 0.9995], ["Si", 0.9973, 0.9953, 0.0004], ["Si", 0.1662, 0.3318, 0.9987], ["Si", 0.3263, 0.6633, 0.997], ["Si", 0.3305, 0.1648, 0.9984], ["Si", 0.4966, 0.5011, 0.9969], ["Si", 0.6658, 0.8313, 0.009], ["Si", 0.5011, 0.0004, 0.9987], ["Si", 0.6663, 0.3344, 0.9997], ["Si", 0.8343, 0.667, 0.9999], ["Si", 0.8301, 0.1649, 0.9986], ["C", 0.1652, 0.6664, 0.0137], ["C", 0.3338, 0.9993, 0.0126], ["C", 0.1648, 0.1651, 0.0131], ["C", 0.3317, 0.5, 0.0124], ["C", 0.4965, 0.8305, 0.0125], ["C", 0.4979, 0.3341, 0.0121], ["C", 0.6651, 0.6636, 0.0136], ["C", 0.8322, 0.0004, 0.0142], ["C", 0.6656, 0.1665, 0.0131], ["C", 0.8315, 0.4999, 0.0143], ["C", 0.9992, 0.8314, 0.014], ["C", 0.9985, 0.3304, 0.0129], ["Si", 0.1665, 0.6663, 0.0542], ["Si", 0.3337, 0.0005, 0.0537], ["Si", 0.167, 0.1667, 0.0539], ["Si", 0.3326, 0.4994, 0.0534], ["Si", 0.4985, 0.8325, 0.0549], ["Si", 0.4988, 0.3332, 0.0534], ["Si", 0.6662, 0.6651, 0.0552], ["Si", 0.8338, 0.001, 0.0554], ["Si", 0.6663, 0.1672, 0.0539], ["Si", 0.8332, 0.5001, 0.0546], ["Si", 0.0005, 0.8327, 0.0544], ["Si", 0.9997, 0.3326, 0.054], ["C", 0.1667, 0.5, 0.068], ["C", 0.3333, 0.8333, 0.068], ["C", 0.1667, 1.0, 0.068], ["C", 0.3333, 0.3333, 0.068], ["C", 0.5, 0.6667, 0.068], ["C", 0.5, 0.1667, 0.068], ["C", 0.6667, 0.5, 0.068], ["C", 0.8333, 0.8333, 0.068], ["C", 0.6667, 1.0, 0.068], ["C", 0.8333, 0.3333, 0.068], ["C", 0.0, 0.6667, 0.068], ["C", 0.0, 0.1667, 0.068], ["Si", 0.1667, 0.5, 0.1089], ["Si", 0.3333, 0.8333, 0.1089], ["Si", 0.1667, 1.0, 0.1089], ["Si", 0.3333, 0.3333, 0.1089], ["Si", 0.5, 0.6667, 0.1089], ["Si", 0.5, 0.1667, 0.1089], ["Si", 0.6667, 0.5, 0.1089], ["Si", 0.8333, 0.8333, 0.1089], ["Si", 0.6667, 1.0, 0.1089], ["Si", 0.8333, 0.3333, 0.1089], ["Si", 0.0, 0.6667, 0.1089], ["Si", 0.0, 0.1667, 0.1089], ["C", 0.1667, 0.6667, 0.1226], ["C", 0.3333, 0.0, 0.1226], ["C", 0.1667, 0.1667, 0.1226], ["C", 0.3333, 0.5, 0.1226], ["C", 0.5, 0.8333, 0.1226], ["C", 0.5, 0.3333, 0.1226], ["C", 0.6667, 0.6667, 0.1226], ["C", 0.8333, 0.0, 0.1226], ["C", 0.6667, 0.1667, 0.1226], ["C", 0.8333, 0.5, 0.1226], ["C", 0.0, 0.8333, 0.1226], ["C", 0.0, 0.3333, 0.1226], ["Si", 0.1667, 0.6667, 0.1634], ["Si", 0.3333, 0.0, 0.1634], ["Si", 0.1667, 0.1667, 0.1634], ["Si", 0.3333, 0.5, 0.1634], ["Si", 0.5, 0.8333, 0.1634], ["Si", 0.5, 0.3333, 0.1634], ["Si", 0.6667, 0.6667, 0.1634], ["Si", 0.8333, 0.0, 0.1634], ["Si", 0.6667, 0.1667, 0.1634], ["Si", 0.8333, 0.5, 0.1634], ["Si", 0.0, 0.8333, 0.1634], ["Si", 0.0, 0.3333, 0.1634], ["C", 1.0, 0.5, 0.1769], ["C", 0.1667, 0.8333, 0.1769], ["C", 0.0, 0.0, 0.1769], ["C", 0.1667, 0.3333, 0.1769], ["C", 0.3333, 0.6667, 0.1769], ["C", 0.3333, 0.1667, 0.1769], ["C", 0.5, 0.5, 0.1769], ["C", 0.6667, 0.8333, 0.1769], ["C", 0.5, 1.0, 0.1769], ["C", 0.6667, 0.3333, 0.1769], ["C", 0.8333, 0.6667, 0.1769], ["C", 0.8333, 0.1667, 0.1769], ["Si", 1.0, 0.5, 0.2179], ["Si", 0.1667, 0.8333, 0.2179], ["Si", 0.0, 0.0, 0.2179], ["Si", 0.1667, 0.3333, 0.2179], ["Si", 0.3333, 0.6667, 0.2179], ["Si", 0.3333, 0.1667, 0.2179], ["Si", 0.5, 0.5, 0.2179], ["Si", 0.6667, 0.8333, 0.2179], ["Si", 0.5, 1.0, 0.2179], ["Si", 0.6667, 0.3333, 0.2179], ["Si", 0.8333, 0.6667, 0.2179], ["Si", 0.8333, 0.1667, 0.2179], ["C", 0.1667, 0.6667, 0.2315], ["C", 0.3333, 0.0, 0.2315], ["C", 0.1667, 0.1667, 0.2315], ["C", 0.3333, 0.5, 0.2315], ["C", 0.5, 0.8333, 0.2315], ["C", 0.5, 0.3333, 0.2315], ["C", 0.6667, 0.6667, 0.2315], ["C", 0.8333, 0.0, 0.2315], ["C", 0.6667, 0.1667, 0.2315], ["C", 0.8333, 0.5, 0.2315], ["C", 0.0, 0.8333, 0.2315], ["C", 0.0, 0.3333, 0.2315], ["H", 0.1667, 0.6667, 0.2547], ["H", 0.3333, 0.0, 0.2547], ["H", 0.1667, 0.1667, 0.2547], ["H", 0.3333, 0.5, 0.2547], ["H", 0.5, 0.8333, 0.2547], ["H", 0.5, 0.3333, 0.2547], ["H", 0.6667, 0.6667, 0.2547], ["H", 0.8333, 0.0, 0.2547], ["H", 0.6667, 0.1667, 0.2547], ["H", 0.8333, 0.5, 0.2547], ["H", 0.0, 0.8333, 0.2547], ["H", 0.0, 0.3333, 0.2547], ["La", 0.8522, 0.3227, 0.9284], ["O", 0.6845, 0.3145, 0.6285], ["Hf", 0.4754, 0.523, 0.8769], ["O", 0.0451, 0.7723, 0.7687], ["La", 0.9716, 0.7893, 0.8841], ["O", 0.1735, 0.3324, 0.963], ["La", 0.4809, 0.3823, 0.7975], ["O", 0.5566, 0.8685, 0.6861], ["O", 0.8254, 0.1537, 0.9635], ["N", 0.9164, 0.1619, 0.7535], ["O", 0.9096, 0.9184, 0.8452], ["N", 0.3979, 0.0299, 0.8336], ["La", 0.4435, 0.1017, 0.9271], ["O", 0.6151, 0.5133, 0.7055], ["La", 0.9715, 0.6119, 0.8077], ["N", 0.2529, 0.2666, 0.6946], ["O", 0.4691, 0.5285, 0.6288], ["N", 0.8313, 0.3198, 0.8674], ["La", 0.16, 0.7431, 0.7241], ["N", 0.5385, 0.21, 0.7778], ["La", 0.6295, 0.1655, 0.8208], ["La", 0.1146, 0.1223, 0.9309], ["O", 0.4294, 0.6014, 0.8391], ["Hf", 0.7184, 0.4404, 0.8727], ["O", 0.8697, 0.0059, 0.9115], ["La", 0.1262, 0.2403, 0.6516], ["La", 0.5743, 0.4059, 0.6569], ["Hf", 0.6727, 0.5164, 0.938], ["O", 0.8657, 0.4626, 0.7427], ["N", 0.0208, 0.7909, 0.6891], ["N", 0.1945, 0.8314, 0.6318], ["La", 0.4114, 0.7498, 0.6505], ["O", 0.4016, 0.8313, 0.7643], ["N", 0.6796, 0.6002, 0.8971], ["O", 0.6757, 0.3444, 0.9643], ["O", 0.8745, 0.1854, 0.6267], ["La", 0.3209, 0.6132, 0.7872], ["N", 0.5046, 0.5189, 0.9596], ["O", 0.0627, 0.2207, 0.8485], ["N", 0.5291, 0.3739, 0.8514], ["O", 0.5811, 0.9945, 0.902], ["La", 0.3122, 0.0379, 0.6715], ["O", 0.5046, 0.9923, 0.6298], ["La", 0.0647, 0.0744, 0.722], ["La", 0.0933, 0.4446, 0.8611], ["O", 0.9452, 0.5978, 0.9144], ["O", 0.3217, 0.1563, 0.9632], ["O", 0.9398, 0.0906, 0.6812], ["O", 0.2051, 0.6577, 0.6793], ["La", 0.3811, 0.5031, 0.7162], ["Hf", 0.0364, 0.6741, 0.6544], ["O", 0.6444, 0.3356, 0.9121], ["La", 0.7048, 0.1162, 0.6629], ["La", 0.6288, 0.8753, 0.9349], ["La", 0.7062, 0.7416, 0.8231], ["N", 0.3334, 0.1965, 0.6337], ["N", 0.8422, 0.6525, 0.6341], ["O", 0.4488, 0.6679, 0.9044], ["N", 0.3142, 0.6639, 0.9601], ["O", 0.6313, 0.9439, 0.8358], ["O", 0.9916, 0.4977, 0.9664], ["Hf", 0.9874, 0.3789, 0.7563], ["O", 0.9794, 0.983, 0.9662], ["O", 0.6664, 0.8438, 0.6292], ["La", 0.2767, 0.1512, 0.8564], ["N", 0.312, 0.3611, 0.8996], ["N", 0.0452, 0.4318, 0.7977], ["O", 0.5115, 0.9917, 0.9636], ["O", 0.1548, 0.6841, 0.8477], ["O", 0.0044, 0.0019, 0.6293], ["O", 0.1258, 0.4873, 0.9154], ["La", 0.6757, 0.9426, 0.7453], ["N", 0.5668, 0.2013, 0.6861], ["O", 0.8012, 0.8594, 0.7208], ["Hf", 0.3212, 0.5009, 0.9342], ["O", 0.2651, 0.0046, 0.7276], ["La", 0.7949, 0.6728, 0.7464], ["La", 0.6079, 0.3083, 0.7298], ["La", 0.3073, 0.9945, 0.779], ["O", 0.0307, 0.5038, 0.6284], ["O", 0.1831, 0.5158, 0.7405], ["La", 0.8201, 0.0688, 0.8689], ["O", 0.2264, 0.1587, 0.7983], ["O", 0.85, 0.6207, 0.8487], ["O", 0.1594, 0.8249, 0.9642], ["O", 0.7783, 0.8717, 0.7819], ["O", 0.7342, 0.5719, 0.7929], ["N", 0.2247, 0.9902, 0.8971], ["Hf", 0.1263, 0.6535, 0.9403], ["La", 0.9972, 0.1165, 0.8017], ["N", 0.4606, 0.5361, 0.7629], ["La", 0.8292, 0.8357, 0.6669], ["La", 0.398, 0.8456, 0.861], ["O", 0.8206, 0.6604, 0.9649]]}, "definitions": "The barrier for holes is the channel's valence edge less the insulator's, and that for electrons is the insulator's conduction edge less the channel's. By our own rule, the glass's valence edge passes over one filled level for every 20 anions, which in oxides usually puts it 0.2 to 0.7 eV under the highest, and with nitrogen can put it further. Its conduction edge passes over up to as many empty levels that are spread over fewer than ten atoms.", "run_times": ["r²SCAN and HSE06 on the channel's crystal (8 atoms): 8 s on 16 vCPUs (Intel Xeon).", "melt, quench and vibrations of the glass with PET-MAD, 6 runs (96 atoms): 1,266 to 2,135 s each on 4 vCPUs (AMD EPYC).", "r²SCAN relaxation of the glass in the DFT code, 6 runs (96 atoms): 408 to 1,377 s each on 16 vCPUs (Intel Xeon).", "levels of the glass in the DFT code, once with HSE06 and twice with dielectric-dependent PBE0, 6 runs (96 atoms): 496 to 1,705 s each on 16 vCPUs (Intel Xeon).", "melt and quench of the insulator on the channel with PET-MAD, 10 runs (262 atoms): 794 to 2,759 s each on 16 vCPUs (AMD EPYC, Intel Xeon).", "r²SCAN relaxation of the stack in the DFT code, 10 runs (358 atoms): 247 to 1,007 s each on 16 vCPUs (Intel Xeon)."]}